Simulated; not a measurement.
{"formula": "MnTaO3F", "space_group": "P-1", "property": "infrared spectrum", "method": {"name": "r²SCAN+U (U = 1.7 eV on Mn), from the harmonic vibrations at Γ and the Born charges, with those charges from Berry phases, and with the electronic permittivity in HSE06", "program": "dft", "known_error": "In our tests of r²SCAN on 200 measured infrared and Raman lines of 41 crystals, half of the frequencies were within 1.6% and nine in ten within 7%, soft ones worst, but no intensity was compared with a measurement; none of those tests was on a magnet."}, "notes": ["By symmetry, the optical modes are 18Ag, seen in Raman spectra alone; and 15Au, seen in infrared spectra alone.", "Only a few kinds of bond are examined in naming a mode's motion, so it may also stretch others.", "The lines are at their harmonic, transverse frequencies. Stability away from Γ wasn't calculated. Intensities are areas, averaged over directions and for a mole of the formula as it's written. A relative one has the largest as 100, and is null where symmetry forbids the line. Only the main shares of the kinetic energy are given.", "The values leave out spin–orbit coupling.", "The remaining notes are on the crystal's structure and ground state.", "In our tests on oxides of divalent Mn or Ni, the gap in r²SCAN with a U was mostly too narrow, by up to 1.8 eV.", "r²SCAN+U can choose the wrong magnetic order, or give one to a crystal that really has none."], "caution": "Some of these results are doubtful; see the notes after them.", "structure": {"cell": {"a": 3.722, "b": 6.509, "c": 6.86, "alpha": 68.96, "beta": 89.99, "gamma": 90.02}, "sites": [["Mn", "2i", 0.2467, 0.3648, 0.2012], ["Ta", "2i", 0.2505, 0.1624, 0.7851], ["O", "2i", 0.2508, 0.4021, 0.8818], ["O", "2i", 0.2496, 0.9231, 0.1381], ["O", "2i", 0.2504, 0.2995, 0.509], ["F", "2i", 0.2506, 0.849, 0.7606]], "relaxed_in": "r²SCAN+U (U = 1.7 eV on Mn)", "starting_structure": "a calculated one from the Open Quantum Materials Database"}, "values": {"infrared_active_lines": 15, "strongest_line_cm-1": 616, "its_intensity_km_per_mol": 1335, "total_intensity_km_per_mol": 5004, "highest_polar_longitudinal_frequency_cm-1": 1009, "lines": [{"frequency_cm-1": 75, "symmetry": "Au", "relative_intensity": 6, "raman_active": false, "kinetic_energy": "Mn 80%, Ta 16%"}, {"frequency_cm-1": 81, "symmetry": "Ag", "relative_intensity": null, "raman_active": true, "kinetic_energy": "Ta 47%, Mn 42%"}, {"frequency_cm-1": 93, "symmetry": "Ag", "relative_intensity": null, "raman_active": true, "kinetic_energy": "Mn 84%"}, {"frequency_cm-1": 117, "symmetry": "Ag", "relative_intensity": null, "raman_active": true, "kinetic_energy": "Ta 57%, Mn 34%"}, {"frequency_cm-1": 117, "symmetry": "Ag", "relative_intensity": null, "raman_active": true, "kinetic_energy": "Ta 80%"}, {"frequency_cm-1": 121, "symmetry": "Au", "relative_intensity": 22, "raman_active": false, "kinetic_energy": "Mn 70%, O 17%"}, {"frequency_cm-1": 130, "symmetry": "Ag", "relative_intensity": null, "raman_active": true, "kinetic_energy": "Mn 31%, Ta 26%, O 23%"}, {"frequency_cm-1": 166, "symmetry": "Ag", "relative_intensity": null, "raman_active": true, "kinetic_energy": "F 46%, Ta 22%, O 18%"}, {"frequency_cm-1": 172, "symmetry": "Au", "relative_intensity": 3, "raman_active": false, "kinetic_energy": "O 49%, F 32%, Mn 18%"}, {"frequency_cm-1": 203, "symmetry": "Ag", "relative_intensity": null, "raman_active": true, "kinetic_energy": "O 70%, F 27%"}, {"frequency_cm-1": 206, "symmetry": "Au", "relative_intensity": 16, "raman_active": false, "kinetic_energy": "O 82%"}, {"frequency_cm-1": 213, "symmetry": "Au", "relative_intensity": 20, "raman_active": false, "kinetic_energy": "O 50%, F 39%"}, {"frequency_cm-1": 215, "symmetry": "Au", "relative_intensity": 11, "raman_active": false, "kinetic_energy": "F 50%, O 31%"}, {"frequency_cm-1": 241, "symmetry": "Ag", "relative_intensity": null, "raman_active": true, "kinetic_energy": "O 57%, F 26%"}, {"frequency_cm-1": 254, "symmetry": "Ag", "relative_intensity": null, "raman_active": true, "kinetic_energy": "F 67%, O 30%"}, {"frequency_cm-1": 263, "symmetry": "Au", "relative_intensity": 0, "raman_active": false, "kinetic_energy": "F 56%, O 44%"}, {"frequency_cm-1": 276, "symmetry": "Au", "relative_intensity": 16, "raman_active": false, "kinetic_energy": "O 57%, Mn 26%"}, {"frequency_cm-1": 286, "symmetry": "Ag", "relative_intensity": null, "raman_active": true, "kinetic_energy": "O 94%"}, {"frequency_cm-1": 309, "symmetry": "Ag", "relative_intensity": null, "raman_active": true, "kinetic_energy": "O 59%, Mn 22%"}, {"frequency_cm-1": 320, "symmetry": "Au", "relative_intensity": 2, "raman_active": false, "kinetic_energy": "O 36%, Mn 33%, Ta 19%"}, {"frequency_cm-1": 328, "symmetry": "Ag", "relative_intensity": null, "raman_active": true, "kinetic_energy": "Mn 45%, O 44%"}, {"frequency_cm-1": 383, "symmetry": "Ag", "relative_intensity": null, "raman_active": true, "kinetic_energy": "O 90%"}, {"frequency_cm-1": 390, "symmetry": "Ag", "relative_intensity": null, "raman_active": true, "kinetic_energy": "F 82%"}, {"frequency_cm-1": 397, "symmetry": "Au", "relative_intensity": 41, "raman_active": false, "kinetic_energy": "O 79%"}, {"frequency_cm-1": 415, "symmetry": "Au", "relative_intensity": 6, "raman_active": false, "kinetic_energy": "O 55%, F 44%"}, {"frequency_cm-1": 437, "symmetry": "Au", "relative_intensity": 23, "raman_active": false, "kinetic_energy": "O 72%, F 19%"}, {"frequency_cm-1": 481, "symmetry": "Ag", "relative_intensity": null, "raman_active": true, "kinetic_energy": "O 94%"}, {"frequency_cm-1": 616, "symmetry": "Au", "relative_intensity": 100, "raman_active": false, "kinetic_energy": "O 93%", "motion": "stretches Ta–O"}, {"frequency_cm-1": 658, "symmetry": "Au", "relative_intensity": 50, "raman_active": false, "kinetic_energy": "O 88%", "motion": "stretches Ta–O"}, {"frequency_cm-1": 712, "symmetry": "Ag", "relative_intensity": null, "raman_active": true, "kinetic_energy": "O 91%", "motion": "stretches Ta–O"}, {"frequency_cm-1": 721, "symmetry": "Ag", "relative_intensity": null, "raman_active": true, "kinetic_energy": "O 97%", "motion": "stretches Ta–O"}, {"frequency_cm-1": 920, "symmetry": "Au", "relative_intensity": 59, "raman_active": false, "kinetic_energy": "O 96%", "motion": "stretches Ta–O"}, {"frequency_cm-1": 931, "symmetry": "Ag", "relative_intensity": null, "raman_active": true, "kinetic_energy": "O 93%", "motion": "stretches Ta–O"}]}, "ground_state": {"method": "r²SCAN+U", "program": "dft", "energy_above_hull_meV_per_atom": 44, "magnetic_order": "antiferromagnetic"}, "notes_on_the_results": {"notes": ["Those differ slightly, which adds to the error of any difference between the runs, and can by itself fail a check.", "The field's k-mesh was a little too coarse. So HSE06's response is corrected by half of the change that PBEsol+U shows from that mesh to a converged one, since HSE06's electronic permittivity changed by about that share in our tests. Uncorrected, the mean electronic permittivity is 3.51. In our tests HSE06's electronic permittivity was 5% below the measured one in MnO, and 7 to 25% below PBEsol+U's in four oxides.", "The Born charges, as means over directions and each element's atoms, are 2.65 for Mn, 5.50 for Ta, −2.23 for O and −1.46 for F. A line's dipole needn't follow from the mean Born charges, since their principal values run from −4.75 to −0.89 for O and from −2.23 to −0.78 for F.", "The remaining notes are on the crystal's structure and ground state.", "The crystal's structure is within 0.1 Å of space group P2_1/m."]}, "run_times": {"this_property": ["r²SCAN+U finite-difference Γ-point phonons with their ground state (24 atoms, 36 k-points, spin-polarised): 4.8 min on 16 vCPUs (AMD EPYC).", "r²SCAN+U single point with Berry-phase polarisation, 37 runs (24 atoms, 36 k-points, spin-polarised): 8 to 38 s each on 16 vCPUs, summing to 11 min.", "HSE06 single point (24 atoms, 8 k-points, spin-polarised): 15 s on 16 vCPUs (AMD EPYC).", "HSE06 DFPT permittivity and Born charges with their ground state (24 atoms, 8 k-points, spin-polarised): 29 min on 16 vCPUs (Intel Xeon).", "PBEsol+U single point, 2 runs (24 atoms, spin-polarised): 6 s (36 k-points) and 53 s (150 k-points) on 16 vCPUs.", "PBEsol+U single point with band energies, 3 runs (24 atoms, 150 k-points, spin-polarised): from 26 s (bands at 155 k-points) to 37 s (bands at 15 k-points) on 16 vCPUs, summing to 98 s.", "PBEsol+U DFPT permittivity and Born charges with their ground state (24 atoms, 8 k-points, spin-polarised): 50 s on 16 vCPUs (AMD EPYC).", "PBEsol+U DFPT permittivity and Born charges with their ground state (24 atoms, 36 k-points, further k-points of its own for the field's response, spin-polarised): 33 s on 16 vCPUs (AMD EPYC).", "Together these used 13 vCPU-hours."]}}